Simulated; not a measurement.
{"formula": "V2CuAu", "space_group": "P4mm", "property": "magnetic moments under pressure", "method": {"name": "r²SCAN, from cells of slightly less and more volume with the shape and atoms relaxed, at 0 K", "program": "dft", "known_error": "In our tests of r²SCAN on three strongly magnetic metals, the net moment's fall with pressure was within 12% of the measured one in two of them, but three times too small in YFe₂, and in 29 crystals whose d ln m/d ln V was 1 or more, another meta-GGA found no magnetic order in half, and typically differed by a factor of two in the rest."}, "notes": ["r²SCAN can give V, Cr or Mn moments that are too large, or that the real metal lacks, and may then make it far too soft. In one test, on ten metals in which a third or more of the atoms were of those elements and had at least 1 μB, three bulk moduli were 24 to 43% below the measured ones, and the rest within 18%.", "The values leave out spin–orbit coupling.", "The remaining notes are on the crystal's structure and ground state.", "r²SCAN can give a metal moments that are too large, or that the real one lacks, and can choose the wrong order."], "structure": {"cell": {"a": 3.144, "c": 5.805}, "sites": [["V", "1a", 0, 0, 0], ["V", "1b", 0.5, 0.5, 0.2561], ["Cu", "1a", 0, 0, 0.4786], ["Au", "1b", 0.5, 0.5, 0.7366]], "relaxed_in": "r²SCAN", "starting_structure": "a calculated one from the Alexandria database"}, "values": {"log_moment_slope_with_log_volume": 2.29, "hydrostatic_bulk_modulus_GPa": 144}, "ground_state": {"method": "r²SCAN", "program": "dft", "energy_above_hull_meV_per_atom": 77, "magnetic_order": "ferrimagnetic"}, "notes_on_the_results": {"notes": ["With 2% less and more volume (steps of 0.02 in ln V), and the shape and atoms relaxed, in the same magnetic order, the pressure changes by +3.03 and −2.73 GPa, which is a bulk modulus of 144 GPa. Each 1% of volume changes a by 0.34% and c by 0.32%.", "The integral of the spin density's size, which is 0.86 μB per atom, changes by −4.64% when squeezed and by +4.53% when stretched, so d ln m/d ln V is 2.29.", "The remaining notes are on the crystal's structure and ground state.", "Spin–orbit coupling takes the ground state's density of states at the Fermi level from 0.15 to 0.21 per eV per atom."]}, "run_times": {"this_property": ["r²SCAN relaxation in a fixed cell, 5 runs (4 atoms, 3,600 k-points, spin-polarised): from 11 s (2 steps) to 38 s (3 steps) on 16 vCPUs, summing to 2.2 min."]}}